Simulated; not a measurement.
{"formula": "Au", "space_group": "R-3m", "property": "optical response and colour of a metal", "method": {"name": "r²SCAN", "program": "dft", "known_error": "In our tests on 21 metals, its reflectance near 633 nm missed the measured one by 4 percentage points in the median, but by 19 to 28 in copper, TiN and AuAl₂, and in an earlier test by 38 in VN."}, "notes": ["The spectrum is that of independent particles, without local fields or spin–orbit coupling. The free electrons' damping isn't calculated, but taken as 0.1 eV. The transitions between bands are smeared by 0.1 eV, and their lifetimes, which would smooth peaks and dips, are left out.", "A reflectance is a flat surface's at normal incidence, and the colour is that of its mirror reflection in daylight. They and ε are means over polarisations. The film is free-standing and has that mean ε, and the sunlight is AM1.5G. The sphere is far smaller than the wavelength, and a value for a range is a mean over photon energy.", "r²SCAN puts the filled d bands of Au too high, so any transitions from them begin too low, in a true metal by some tenths of an eV.", "The lowest plasmon is taken as the first energy at which ε₁ rises through zero with an ε₂ under 2, or under 5 if that zero is sharp. The strongest peak of energy loss can lie far higher. Over 8 eV ε₁ often grazes zero, so the plasmon can be many eV wide, and another zero could have counted. Its energy hasn't been tested against measurement."], "structure": {"cell": {"a": 2.9, "c": 21.702}, "sites": [["Au", "3a", 0, 0, 0], ["Au", "6c", 0, 0, 0.2224]], "relaxed_in": "r²SCAN", "starting_structure": "a calculated one from the Open Quantum Materials Database"}, "values": {"unscreened_plasma_energy_of_free_electrons_eV": 8.99, "least_unscreened_plasma_energy_over_polarisations_eV": 8.88, "polarisation_of_plasmon_and_onset": "none, as they are those of the mean ε", "lowest_plasmon_eV": 21.88, "interband_onset_eV": null, "reflectance_percent": {"450 nm": 48, "550 nm": 55, "633 nm": 82, "650 nm": 87}, "permittivity_at_633_nm": {"ε1": -9.1, "ε2": 3.2}, "interband_ε2": {"0.5 eV": 5.2, "0.75 eV": 2.3, "1 eV": 1.6, "1.25 eV": 2.1, "1.5 eV": 2.2, "2 eV": 2.7, "3 eV": 7.4, "5 eV": 4.4}, "plasmonic_quality_−ε1/ε2_at_633_nm": 2.8, "colour_CIELAB": {"L*": 81, "a*": 11, "b*": 9, "C*": 14}, "sunlight_absorbed_by_an_opaque_piece_percent": 21, "daylight_through_a_10_nm_film_percent": 49, "width_of_hyperbolic_range_eV": 0.0, "absorption_of_a_small_sphere_in_water_um2_per_um3": {"400 to 700 nm": 31, "700 to 1350 nm": 1.1}, "mean_interband_ε2_from_800_to_2500_nm": 2.5}, "measured": ["Measured on Au (Fm-3m): plasma energy 9.02 eV (Drude fit to measurements, epsilon infinity taken as 1).", "Measured on Au (Fm-3m): plasma energy 8.6 eV (Drude model).", "Measured on Au (Fm-3m): plasma energy 9.01 eV (unscreened Drude value)."], "ground_state": {"method": "r²SCAN", "program": "dft", "energy_above_hull_meV_per_atom": 3, "magnetic_order": "none"}, "notes_on_the_results": {"notes": ["The DFT code found the electrons' ground state again for the spectrum, with its own PAW datasets, at the structure that an earlier build had relaxed. The spectrum's ε₁ includes, at each photon energy, the part from the empty bands above those that are summed, and from the atoms' cores where their datasets allow that.", "The free electrons' plasma energy is 8.99 eV (9.0 across c and 8.9 along c). The mean ε₁ first rises through zero at 5.02 eV, but with an ε₂ of 4.4 that is too damped to count as a plasmon. With such a loss a zero counts only if its width is under a fifth of its energy, and this one's width is more than that energy. The lowest zero that is sharp, or has little loss, is the plasmon at 21.88 eV.", "Up to 8 eV, the mean ε₂ of the transitions between bands has local peaks of 2.6 at 1.4 eV and 7.5 at 2.8 eV. It is already over 1 at 0.3 eV, the lowest energy that is looked at, so no onset is given. A clear window, in which it stays under 1 just above the plasmon, is looked for only where the plasmon lies under 5 eV.", "At 633 nm, depending on the polarisation, it reflects 83% across c and 81% along c, a contrast of 2 points.", "Between 0.5 and 5 eV, a small sphere of it in water absorbs with its most prominent peak at 4.88 eV, where its cross-section for each volume is 75 μm² per μm³ and ε is −0.47 + 4.6i for the polarisation that absorbs most. The sphere's plasmon needs ε₁ near −3.5 and a small ε₂.", "From 4.93 eV to 5.23 eV, ε₁ is negative for one polarisation and positive for another. But to count as hyperbolic it has to be larger in size than ε₂ in both, and no such range is 0.05 eV wide. Within that stretch it comes nearest at 5.08 eV, where ε is 0.23 + 4.4i across c and −0.22 + 4.3i along c.", "The remaining notes are on the crystal's structure and ground state.", "r²SCAN puts another form of this element lower, and its energy above the hull is measured from that."]}, "run_times": {"this_property": ["r²SCAN single point with independent-particle optics (3 atoms, 1,250 k-points, 18 empty bands, k·p interpolation between 625 of the k-points): 73 s on 16 vCPUs (Intel Xeon)."]}}